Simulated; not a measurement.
{"formula": "AuRuTe4", "space_group": "P2/m", "property": "electric field gradients and quadrupole couplings", "method": {"name": "r²SCAN+rVV10", "program": "dft", "known_error": "These runs use's own PAW data, which differ from the ground state's."}, "notes": ["The gradients are for atoms at rest. Vzz is the tensor's principal value of largest size. A coupling is the size of eQVzz/h, for the isotope's tabulated quadrupole moment Q (Stone, IAEA, INDC(NDS)-0833, 2021). A site's number counts its element's sites in the structure's order.", "Spin–orbit coupling is left out, which can move the gradients at and beside Au and Te. In our tests it moved some heavy elements' by next to nothing, and Bi's in Bi₂Se₃ by over half."], "caution": "Some of these results are doubtful; see the notes after them.", "structure": {"cell": {"a": 5.333, "b": 4.032, "c": 7.322, "beta": 90.88}, "sites": [["Au", "1a", 0, 0, 0], ["Ru", "1f", 0, 0.5, 0.5], ["Te", "2m", 0.2866, 0, 0.6151], ["Te", "2n", 0.2295, 0.5, 0.181]], "relaxed_in": "r²SCAN+rVV10", "starting_structure": "a calculated one, made by putting other elements into a structure from the Materials Project or the Crystallography Open Database and relaxing it with the learned potential PET-OMat"}, "values": {"sites": {"Au": {"Vzz_1e21_V_per_m2": 27.7, "asymmetry": 0.49, "Vzz_axis": "at 88° to its shortest bond (to Te)", "isotope": "197Au", "quadrupole_coupling_size_MHz": 367, "highest_NQR_line_MHz": 191}, "Ru": {"Vzz_1e21_V_per_m2": 3.54, "asymmetry": 0.7, "isotope": "101Ru", "quadrupole_coupling_size_MHz": 39.3, "highest_NQR_line_MHz": 10.9}, "Te1": {"Vzz_1e21_V_per_m2": 37.6, "asymmetry": 0.18}, "Te2": {"Vzz_1e21_V_per_m2": -29.9, "asymmetry": 0.54}}}, "ground_state": {"method": "r²SCAN+rVV10", "program": "dft", "energy_above_hull_meV_per_atom": 67, "magnetic_order": "none"}, "notes_on_the_results": {"notes": ["By Löwdin's projections in the DFT code, Au's d orbitals hold 9.58 electrons, and dxy + dx²−y² − (dxz + dyz)/2 − dz² is −0.21, with z along the axis of Vzz. These counts move charge from anions to cations, so they compare only between sites with like neighbours, and to about 0.03 electron. A positive imbalance makes Vzz more positive, but uneven p orbitals, which aren't counted, often outweigh it.", "The gradient at Au is less sure than the known error says. Those of linear gold(I) were 11 to 38% too small, and those of square-planar gold(III) up to 1.9 mm/s off, most of all where the measured one is near zero.", "At Ru, Te1 and Te2, a coarser mesh of k-points may change the gradient by up to a quarter, or by 0.04 × 10²¹ V/m² where it is small."]}, "run_times": {"this_property": ["r²SCAN+rVV10 single point with electric field gradients (6 atoms, 2,340 k-points): 47 s on 16 vCPUs (Intel Xeon).", "r²SCAN+rVV10 single point with electric field gradients on a coarser k-mesh as a check (6 atoms, 1,120 k-points): 65 s on 4 vCPUs (Intel Xeon).", "r²SCAN+rVV10 single point (6 atoms, 540 k-points): 14 s on 16 vCPUs (AMD EPYC).", "Together these used 21 vCPU-minutes."]}}